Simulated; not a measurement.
{"formula": "K2TiO2S", "space_group": "C2/c", "property": "relaxed structure and formation energy", "method": {"name": "r²SCAN", "program": "dft", "known_error": "On oxides and halides in our tests, it missed measured formation enthalpies by 0.07 eV per atom and volumes by 1% on average. Its competing phases and elements may have used any of our builds. Put on one zero, their energies agreed within 0.13 meV per atom in nine of ten, but about one magnetic run in fifty ended in another state."}, "notes": ["The hull is built from a list of measured and predicted phases of these elements, in the same method. Most of those were relaxed by a learned potential and then loosely by DFT, which in a few left the potential's cell as it was.", "In our tests the cohesive energies of 22 transition metals missed by 0.4 eV per atom on average, and a compound carries its elements' errors in proportion.", "The gap in r²SCAN is typically 20 to 30% too narrow, by our tests."], "structure": {"cell": {"a": 10.14, "b": 8.323, "c": 5.45, "beta": 90.12}, "sites": [["K", "8f", 0.1753, 0.1619, 0.2561], ["Ti", "4e", 0, 0.5615, 0.25], ["O", "8f", 0.1223, 0.4794, 0.4781], ["S", "4e", 0, 0.8362, 0.25]], "relaxed_in": "r²SCAN", "before_relaxation": {"source": "a calculated one, made by putting other elements into a structure from the Materials Project or the Crystallography Open Database and relaxing it with the learned potential PET-OMat", "space_group": "C2/c", "cell": {"a": 10.279, "b": 8.413, "c": 5.508, "beta": 90.23}, "sites": [["K", "8f", 0.1746, 0.159, 0.2516], ["Ti", "4e", 0, 0.5618, 0.25], ["O", "8f", 0.1231, 0.4944, 0.4945], ["S", "4e", 0, 0.8346, 0.25]]}}, "values": {"formation_energy_eV_per_atom": -2.364, "energy_above_hull_meV_per_atom": 0, "cohesive_energy_eV_per_atom": 4.87, "band_gap_eV": 2.96, "gap_is_direct": false, "least_direct_gap_eV": 3.0, "density_g_per_cm3": 2.75, "volume_Å3_per_atom": 19.17, "magnetic_order": "none", "dimensions_of_bonding": 3, "is_polar": false, "nearest_neighbours_Å": {"Ti–O": 1.88, "Ti–S": 2.29, "K–O": 2.77}, "neighbours": {"K": "4 O (3 at 2.77 to 2.96 and 1 at 3.39 Å), 4 S at 3.23 to 3.60 Å, 3 K (1 at 3.39, 1 at 3.50 and 1 at 3.56 Å) and 1 Ti at 3.40 Å", "Ti": "4 O (2 at 1.88 and 2 at 1.96 Å) and 1 S at 2.29 Å", "O": "2 Ti at 1.88 and 1.96 Å (98° apart) and 4 K (3 at 2.77 to 2.96 and 1 at 3.39 Å)", "S": "1 Ti at 2.29 Å and 8 K at 3.23 to 3.60 Å"}, "shortest_distances_of_other_pairs_Å": {"Ti–Ti": 2.91}, "lowest_mixture_of_other_formulas": [{"formula": "K2Ti3O7", "space_group": "P2_1/m", "share_of_atoms": 0.571, "formation_energy_eV_per_atom": -3.044, "structure_is_by_analogy": true}, {"formula": "K2S", "space_group": "Fm-3m", "share_of_atoms": 0.214, "formation_energy_eV_per_atom": -1.264, "structure_is_from": "the Materials Project"}, {"formula": "K4TiS4", "space_group": "P-43n", "share_of_atoms": 0.214, "formation_energy_eV_per_atom": -1.57, "structure_is_by_analogy": true}], "energy_above_that_mixture_meV_per_atom": -18}, "notes_on_the_results": {"notes": ["DFT reaches this structure both by itself and after a learned potential has taken the relaxation's first steps. No distortion of lower symmetry was looked for, except any that an order of spins or orbitals brings, so the crystal may be unstable against one.", "Through its 4 O and 1 S, Ti shares edges with 2 Ti. That count leaves out K.", "The formation energy is relative to bcc K, ω-Ti (lower in r²SCAN than its usual form), O₂ molecules and orthorhombic S₈.", "Another structure of this formula, one from OQMD in space group Cmcm, is level with the crystal, and has nearly the same volume.", "No moments survive from a start with parallel spins.", "The band gap is indirect, from Γ to a point near k = (0.78, 0, −0.14). The least direct gap lies at a point near k = (0.89, 0, −0.12). Here k is in the reciprocal axes of the conventional cell."]}, "run_times": {"relaxation_and_ground_state": ["The learned potential PET-MAD, first guess at the structure, which DFT may not use (12 atoms): 14 s on 4 vCPUs (AMD EPYC).", "r²SCAN single point, 3 runs (12 atoms): from 14 s (48 k-points, spin-polarised) to 25 s (180 k-points) on 4 vCPUs (Intel Xeon), summing to 53 s.", "r²SCAN relaxation, 3 runs (12 atoms): from 16 s (24 k-points, 5 steps) to 31 s (48 k-points, 12 steps) on 4 vCPUs, summing to 63 s.", "r²SCAN single point with band energies (12 atoms, 48 k-points, bands at 99 k-points): 19 s on 16 vCPUs (Intel Xeon).", "r²SCAN single point with band energies, 3 runs (12 atoms, 48 k-points): from 15 s (bands at 15 k-points) to 17 s (bands at 30 k-points) on 4 vCPUs (Intel Xeon), summing to 48 s.", "Together these used 17 vCPU-minutes."]}}